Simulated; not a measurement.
{"material": "ZrO2 with Si on 6.25% of the cation sites, with the dopants filling adjacent cation planes in turn, normal to the polar phase's c axis, stress-free", "series": ["ZrO2 with 2 Si on cation sites, in a cell of 32 formula units, stress-free: the dopants' arrangement changes", "ZrO2 with 2 X on cation sites, in a cell of 32 formula units, with the dopants filling adjacent cation planes in turn, normal to the polar phase's c axis, stress-free: the element X changes", "ZrO2 with n Si on cation sites, in a cell of 32 formula units, with the dopants filling adjacent cation planes in turn, normal to the polar phase's c axis, stress-free: the number n changes"], "method": "Plane-wave PAW DFT in our DFT code, with static nuclei, in a neutral periodic cell of 32 formula units, Zr30Si2O64. Structures were searched with the learned potential PET-MAD, which also proposed the steps, and relaxed on r²SCAN+rVV10's forces at the k-point (¼, ¼, ¼). Values in r²SCAN, PBEsol and LDA are each relaxed again in that functional, on its own lattice, and HSE06's are single points on the r²SCAN+rVV10 structures. Energies, gaps and charges are taken on four k-points that include Γ, after a search for lower electronic states, which also tries spin in the main method, and in the others if the gap is narrow. A gap is between the last filled and the first empty level there, a defect's included. The smooth cutoff is centred at 570 eV, or 510 eV in HSE06. The cell's edges are free and its angles held, but for the monoclinic phase's own. The polar phase's long axis is a, its polar and spacer layers alternate along b, and its polar axis is c. Space groups are those of the pure oxides. Each phase was tested for a plateau by relaxing its atoms further, towards 0.001 eV/Å, and then its cell if they moved, and any fall of over 0.5 meV per formula unit was kept. Coordinations are Hoppe's effective ones, with their weighted bond lengths. The search for the tetragonal phase leans against forms in which Hf and Zr lose their eighth bond, and of two searches for a sevenfold phase, one that keeps it whole is preferred to one that half collapses. Two cells' levels are lined up by the mean electrostatic potential at their O atoms. There is no vibrational, surface or interface energy.", "known_errors": ["The checks against measurements give mean differences, for r²SCAN+rVV10 unless another method is named. Our marks were set beforehand. A value's is in brackets, and changes between compositions or stresses have to be within 50% of their size, with 80% going the right way.", "The polar phase's lattice constants, against measured ones of HfO2 with Ce, Y or Zr and of ZrO2: 0.6% off on 16 values (mark 1%). This met our marks.", "The HSE06 gap, against a film of Hf0.5Zr0.5O2: 6% too high on 1 value (mark 10%). This met our marks.", "The tetragonal phase's energy over the monoclinic's at 0 K, against the heats of that change in hot HfO2 and ZrO2: 28% too high on 2 values (mark 30%); the change is 98% off. This missed our marks.", "Whether the dopants with which one lab found a high remanent polarisation (Y, La, Sr, Ba, Nd, Sm and Er) favour polar over monoclinic HfO2, at 6.25%, more than those with a low one (Al, Ga, In, Mg, Co and Ni): 42 of 42 pairs go the right way. This met our marks. The order within either group wasn't tested.", "Which way HfO2's phases move with more Y, Sr, Ba, Mg or Ce, against experiment: 5 of 6 go the right way. This met our marks. The wrong one is Mg's.", "Other dopants weren't checked, nor the effects of vacancies or strain.", "VASP's r²SCAN+rVV10 differs by 6% on 23 energies (of 36 meV per formula unit on average).", "In undoped crystals, on 33 energies (of 47 meV per formula unit on average), the differences from the RPA are 6% for r²SCAN+rVV10, 33% for r²SCAN, 13% for PBEsol, 35% for LDA and 50% for HSE06.", "A doped cell's stress-free phases are searched twice, the second time harder. So a lower form may remain.", "Another quasi-random arrangement of the dopants changed 84 energies between phases by 24% on average, and 28 meV per formula unit at most."], "doubts": ["Some of these results are doubtful; see the notes after them."], "phases": {"polar orthorhombic (Pca2₁)": {"search": "PET-MAD relaxed 51 starts, of which 43 kept this phase, and r²SCAN+rVV10 refined 3."}, "monoclinic (P2₁/c)": {"search": "PET-MAD relaxed 67 starts, of which 67 kept this phase, and r²SCAN+rVV10 refined 5.", "LDA": {"a_b_c_A": [5.3, 5.068, 5.13], "angles_deg": [90.0, 90.0, 99.0]}, "gap_eV": {"LDA": 3.65}}, "antipolar orthorhombic (Pbca)": {"search": "PET-MAD relaxed 83 starts, of which 82 kept this phase, and r²SCAN+rVV10 refined 8.", "LDA": {"a_b_c_A": [5.221, 4.98, 5.027]}, "gap_eV": {"LDA": 3.67}}, "tetragonal (P4₂/nmc)": {"search": "PET-MAD relaxed 51 starts, of which 51 kept this phase, and r²SCAN+rVV10 refined 2.", "LDA": {"a_b_c_A": [5.063, 5.051, 5.008]}, "gap_eV": {"LDA": 4.06}}, "non-polar orthorhombic (Pbcn)": {"search": "PET-MAD relaxed 27 starts, of which 0 kept this phase, and r²SCAN+rVV10 refined 2.", "not_found": "In r²SCAN+rVV10 it relaxed to a structure nearer to the tetragonal phase. It ended 0.21 Å rms from the pure tetragonal phase, with 0 atoms over 0.7 Å from its sites, and 10% of the way to the antipolar phase."}}, "notes_on_the_results": {"doubts": ["In LDA, the polar phase relaxed to a structure nearer to the tetragonal phase. It ended 0.22 Å rms from the pure tetragonal phase, with 0 atoms over 0.7 Å from its sites, and 15% of the way to the monoclinic phase.", "The cell that is listed as the monoclinic phase is strongly distorted, and lies 28% of the way to the tetragonal phase."]}, "run_times": ["one phase's search with PET-MAD, and its r²SCAN+rVV10 relaxations in our DFT code, 10 runs (96 atoms): 256 to 1,108 s each on 8 vCPUs (AMD EPYC, Intel Xeon).", "tighter r²SCAN+rVV10 relaxations of the phases in our DFT code, 4 runs (96 atoms): 52 to 154 s each on 8 vCPUs (AMD EPYC, Intel Xeon).", "r²SCAN+rVV10 single points in our DFT code, with a search for lower electronic states and Bader charges (96 atoms): 3,737 s on 8 vCPUs (Intel Xeon).", "the phases, bands and saddle relaxed again in r²SCAN, in our DFT code, with steps from PET-MAD (96 atoms): 2,014 s on 8 vCPUs (AMD EPYC).", "tighter r²SCAN relaxations of the phases in our DFT code (96 atoms): 273 s on 8 vCPUs (Intel Xeon).", "r²SCAN single points in our DFT code, with a search for lower electronic states (96 atoms): 465 s on 8 vCPUs (AMD EPYC).", "the phases, bands and saddle relaxed again in PBEsol, in our DFT code, with steps from PET-MAD (96 atoms): 2,091 s on 8 vCPUs (AMD EPYC).", "tighter PBEsol relaxations of the phases in our DFT code (96 atoms): 559 s on 8 vCPUs (Intel Xeon).", "PBEsol single points in our DFT code, with a search for lower electronic states (96 atoms): 418 s on 8 vCPUs (Intel Xeon).", "the phases, bands and saddle relaxed again in LDA, in our DFT code, with steps from PET-MAD (96 atoms): 1,226 s on 8 vCPUs (Intel Xeon).", "tighter LDA relaxations of the phases in our DFT code (96 atoms): 224 s on 8 vCPUs (Intel Xeon).", "LDA single points in our DFT code, with a search for lower electronic states (96 atoms): 118 s on 8 vCPUs (Intel Xeon).", "HSE06 single points in our DFT code, with a search for lower electronic states (96 atoms): 53 s on one H100."]}